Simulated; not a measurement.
{"material": "ZrO2 with La on 6.25% of the cation sites, Ti on 3.12% of the cation sites and compensating vacancies on 1.56% of the O sites, stress-free", "wanted": "its permittivity, stiffness and piezoelectric constants", "series": ["Fluorite oxides with 2 La on cation sites, 1 Ti on cation sites and 1 anion vacancy, in a cell of 32 formula units, stress-free: the host changes", "ZrO2 with 2 X on cation sites, 1 Ti on cation sites and 1 anion vacancy, in a cell of 32 formula units, stress-free: the element X changes", "ZrO2 with 2 La on cation sites, 1 X on cation sites and 1 anion vacancy, in a cell of 32 formula units, stress-free: the element X changes", "ZrO2 with 2n La on cation sites, n Ti on cation sites and n anion vacancies, in a cell of 32 formula units, stress-free: the number n changes"], "method": "Plane-wave PAW DFT in our DFT code, at 0 K, in a neutral periodic cell of 32 formula units, Zr29La2TiO63, with a smooth cutoff centred at 570 eV (510 in HSE06). Structures were searched with the learned potential PET-MAD, and relaxed on the forces of r²SCAN+rVV10. The cations are in one fixed quasi-random arrangement. Vacancies and guest anions are on the lowest sites that a search of each stress-free phase found. The search for the tetragonal phase leans against forms in which Hf and Zr lose their eighth bond, so such a form can lie lower. The cell's edges are relaxed and its angles held, but for the monoclinic one. Values in r²SCAN, PBEsol, LDA and HSE06 are each relaxed again in that functional, on its own lattice. Gaps are between the last filled and the first empty level on four k-points that include Γ, after a search for lower electronic states. Optical permittivities and Born charges are by perturbation theory, on k-points that our DFT code refines. The ions' harmonic response, the stiffness and the Berry phases are by finite differences on the k-point (¼, ¼, ¼), and in HSE06 on those four points.", "definitions": "Permittivities are relative and at fixed strain, stiffnesses are at fixed field, and piezoelectric constants are the proper ones. All are those of one domain, with no part from moving walls, hopping defects or a change of phase. Axes 1, 2 and 3 are x, y and z, which lie along or near each cell's a, b and c. In the polar phase a is the long axis, and c points along the polarisation as counted from the fluorite structure. The tetragonal phase has a cell like the fluorite's, and its fourfold axis is that of its largest shift, which is usually a. d33f is along c, with the plane across it clamped. A mean is a third of the trace. The effective polar frequency is that at which one vibration with all the Born charges' strength would give the ions' part of the permittivity. The shifts are means along axis 3, for a field or a strain along it, and linearity is tested only there. Coordinations are Hoppe's effective ones.", "known_errors": ["Mean errors of r²SCAN+rVV10 against measurements at room temperature, with marks that were set beforehand: monoclinic and polar fluorites' static permittivity, 17% on 4 values (mark 25%); bulk yttria-stabilised zirconia's static permittivity, 21% on 4 values (mark 20%) and 44% on 1 change with doping, which misses; doped tetragonal and cubic films' static permittivity, 41% on 6 values (mark 25%), which misses; yttria-stabilised zirconia's optical permittivity, 9% on 1 value (mark 10%).", "For HfO2 and its alloys alone, the sizes were off by these amounts: static permittivity −31 to +145% (8 values).", "For ZrO2 and its alloys alone, the sizes were off by these amounts: static permittivity −11 to +27% (6 values); optical permittivity +9% (1 value).", "Laboratories differ by up to about half on these permittivities. Stiffnesses, piezoelectric constants, strained films and uncompensated vacancies weren't checked against measurements.", "Against denser k-meshes, in one or two doped cells, the semilocal permittivities, stiffnesses and e33 moved by 0.2% at most, and the shears' e by under 2%, but the one k-point splits tetragonal HfO2's two equal principal values by up to 6%.", "In 16 polar cells VASP, along our DFT code's patterns of shifts, differed on average by 2.9% in the ions' part of ε33, 3.7% in e33 and 0.6% in C33.", "In 3 doped hafnias, the standard deviation between two or three quasi-random arrangements was 0 to 2% in the monoclinic phase's mean static permittivity, 1 to 5% in the polar one's, 18 to 39% in the tetragonal one's and 7 to 43% in e33.", "In 5 doped zirconias, the standard deviation between two or three quasi-random arrangements was 0 to 1% in the monoclinic phase's mean static permittivity, 1 to 10% in the polar one's, 2 to 7% in the tetragonal one's and 3 to 32% in e33."], "doubts": ["Some of these results are doubtful; see the notes after them."], "phases": {"polar orthorhombic (Pca2₁)": {"mean_static_permittivity": {"r²SCAN+rVV10": 27.5, "r²SCAN": 28.4, "PBEsol": 28.9, "LDA": 27.1, "HSE06": 27.1}, "static_permittivity_11_22_33": {"r²SCAN+rVV10": [23.0, 28.6, 30.8], "r²SCAN": [23.5, 29.8, 32.0], "PBEsol": [24.3, 30.6, 31.7], "LDA": [22.9, 28.3, 30.0], "HSE06": [22.5, 28.3, 30.6]}, "mean_optical_permittivity": {"r²SCAN+rVV10": 5.06, "r²SCAN": 5.03, "PBEsol": 5.53, "LDA": 5.52, "HSE06": 4.66}, "e33_C_per_m2": {"r²SCAN+rVV10": -1.86, "r²SCAN": -1.73, "PBEsol": -1.66, "LDA": -1.85, "HSE06": -1.52}, "e31_C_per_m2": {"r²SCAN+rVV10": -1.91, "r²SCAN": -2.36, "PBEsol": -1.64, "LDA": -1.01, "HSE06": -2.26}, "e32_C_per_m2": {"r²SCAN+rVV10": -2.09, "r²SCAN": -2.13, "PBEsol": -1.89, "LDA": -1.75, "HSE06": -1.91}, "e15_C_per_m2": {"r²SCAN+rVV10": -0.33, "r²SCAN": -0.41, "PBEsol": -0.3, "LDA": -0.15, "HSE06": -0.41}, "e24_C_per_m2": {"r²SCAN+rVV10": 0.7, "r²SCAN": 0.65, "PBEsol": 0.76, "LDA": 0.82, "HSE06": 0.6}, "d33_pm_per_V": {"r²SCAN+rVV10": -3.2, "r²SCAN": -2.4, "PBEsol": -2.8, "LDA": -4.0, "HSE06": -1.8}, "d31_pm_per_V": {"r²SCAN+rVV10": -3.7, "r²SCAN": -6.8, "PBEsol": -2.9, "LDA": 0.0, "HSE06": -6.7}, "d32_pm_per_V": {"r²SCAN+rVV10": -3.6, "r²SCAN": -3.4, "PBEsol": -3.5, "LDA": -3.5, "HSE06": -2.9}, "d15_pm_per_V": {"r²SCAN+rVV10": -4.6, "r²SCAN": -6.7, "PBEsol": -4.4, "LDA": -1.9, "HSE06": -7.0}, "d24_pm_per_V": {"r²SCAN+rVV10": 8.9, "r²SCAN": 8.6, "PBEsol": 10.5, "LDA": 10.7, "HSE06": 7.8}, "d33f_pm_per_V": {"r²SCAN+rVV10": -5.43, "r²SCAN": -5.05, "PBEsol": -4.92, "LDA": -5.28, "HSE06": -4.2}, "C11_C22_C33_GPa": {"r²SCAN+rVV10": [313, 351, 344], "r²SCAN": [273, 345, 344], "PBEsol": [310, 344, 337], "LDA": [356, 366, 350], "HSE06": [273, 360, 358]}, "C23_C13_C12_GPa": {"r²SCAN+rVV10": [114, 95, 121], "r²SCAN": [110, 79, 102], "PBEsol": [116, 100, 124], "LDA": [126, 122, 149], "HSE06": [115, 78, 102]}, "C44_C55_C66_GPa": {"r²SCAN+rVV10": [79, 70, 103], "r²SCAN": [76, 60, 96], "PBEsol": [73, 65, 98], "LDA": [78, 75, 107], "HSE06": [78, 58, 96]}, "Hill_bulk_and_shear_moduli_GPa": {"r²SCAN+rVV10": [185, 93], "r²SCAN": [169, 88], "PBEsol": [185, 89], "LDA": [207, 95], "HSE06": [173, 89]}, "gap_eV": {"r²SCAN+rVV10": 3.43, "r²SCAN": 3.43, "PBEsol": 3.05, "LDA": 3.06, "HSE06": 4.81}, "lattice_constants_A": {"r²SCAN+rVV10": [5.291, 5.082, 5.119], "r²SCAN": [5.312, 5.094, 5.135], "PBEsol": [5.274, 5.072, 5.107], "LDA": [5.226, 5.037, 5.067], "HSE06": [5.3, 5.08, 5.121]}, "what_explains_them_in_r²SCAN+rVV10": {"volume_per_cation_site_A3": 34.41, "density_g_per_cm3": 6.001, "by_element": {"La": {"coordination": 6.6, "bond_A": 2.391, "bader_charge_e": 2.14, "mean_born_charge_e": 4.33, "shift_against_O_pm_per_MV_per_cm": 1.32, "shift_against_O_pm_per_percent_of_strain": -2.34}, "Zr": {"coordination": 6.6, "bond_A": 2.143, "bader_charge_e": 2.68, "mean_born_charge_e": 5.36, "shift_against_O_pm_per_MV_per_cm": 1.09, "shift_against_O_pm_per_percent_of_strain": -1.25}, "Ti": {"coordination": 5.5, "bond_A": 2.004, "bader_charge_e": 2.34, "mean_born_charge_e": 5.24, "shift_against_O_pm_per_MV_per_cm": 1.26, "shift_against_O_pm_per_percent_of_strain": -2.31}, "O": {"coordination": 3.3, "bond_A": 2.142, "bader_charge_e": -1.34, "mean_born_charge_e": -2.69}}, "largest_shear_stress_that_the_held_shape_leaves_GPa": 0.3, "anions'_mean_polar_shift_A": 0.27, "vacancies'_and_guest_anions'_sites": [{"what": "anion vacancy", "bonded_sites": ["La", "Zr", "Zr"], "nearest_dopant_A": 2.0}], "effective_polar_frequency_per_cm": 286, "ions'_part_of_the_permittivity_33": {"linear": 25.8, "between fields of ±1 MV/cm": 25.9}, "with_the_ions_clamped": {"e33_C_per_m2": 0.61, "C33_GPa": 409}, "ions'_part_of_e33_C_per_m2": {"linear": -2.47, "between strains of ±0.5%": -2.47}}}, "tetragonal (P4₂/nmc)": {"mean_static_permittivity": {"r²SCAN+rVV10": 40.7, "r²SCAN": 43.3, "PBEsol": 44.6, "LDA": 39.6, "HSE06": 41.5}, "static_permittivity's_principal_values": {"r²SCAN+rVV10": [23.1, 46.1, 53.1], "r²SCAN": [22.8, 49.6, 57.5], "PBEsol": [24.8, 48.7, 60.4], "LDA": [25.1, 42.6, 51.0], "HSE06": [23.0, 46.6, 55.0]}, "mean_optical_permittivity": {"r²SCAN+rVV10": 5.08, "r²SCAN": 5.05, "PBEsol": 5.54, "LDA": 5.55, "HSE06": 4.7}, "Hill_bulk_and_shear_moduli_GPa": {"r²SCAN+rVV10": [196, 63]}, "gap_eV": {"r²SCAN+rVV10": 4.04, "r²SCAN": 4.04, "PBEsol": 3.61, "LDA": 3.61, "HSE06": 5.36}, "lattice_constants_A": {"r²SCAN+rVV10": [5.127, 5.202, 5.121], "r²SCAN": [5.138, 5.227, 5.131], "PBEsol": [5.113, 5.182, 5.108], "LDA": [5.073, 5.123, 5.072], "HSE06": [5.122, 5.205, 5.114]}, "share_of_Hf_and_Zr_with_eight_bonds_of_those_that_vacancies_allow": {"r²SCAN+rVV10": 0.83, "r²SCAN": 0.79, "PBEsol": 0.87, "LDA": 0.91, "HSE06": 0.79}, "what_explains_them_in_r²SCAN+rVV10": {"volume_per_cation_site_A3": 34.15, "density_g_per_cm3": 6.046, "by_element": {"La": {"coordination": 7.8, "bond_A": 2.43, "bader_charge_e": 2.16, "mean_born_charge_e": 4.28, "shift_against_O_pm_per_MV_per_cm": 1.25}, "Zr": {"coordination": 6.6, "bond_A": 2.152, "bader_charge_e": 2.69, "mean_born_charge_e": 5.42, "shift_against_O_pm_per_MV_per_cm": 2.12}, "Ti": {"coordination": 4.3, "bond_A": 1.881, "bader_charge_e": 2.31, "mean_born_charge_e": 4.97, "shift_against_O_pm_per_MV_per_cm": 2.11}, "O": {"coordination": 3.3, "bond_A": 2.149, "bader_charge_e": -1.34, "mean_born_charge_e": -2.71}}, "largest_shear_stress_that_the_held_shape_leaves_GPa": 0.5, "anions'_mean_tetragonal_shift_along_a_b_c_A": [0.08, 0.24, 0.07], "vacancies'_and_guest_anions'_sites": [{"what": "anion vacancy", "bonded_sites": ["Zr", "Zr", "Zr", "Zr"], "nearest_dopant_A": 4.3}], "effective_polar_frequency_per_cm": 227, "ions'_part_of_the_permittivity_33": {"linear": 47.5, "between fields of ±1 MV/cm": 49.6}}}, "monoclinic (P2₁/c)": {"mean_static_permittivity": {"r²SCAN+rVV10": 20.8, "r²SCAN": 21.3, "PBEsol": 21.7, "LDA": 20.3, "HSE06": 20.6}, "static_permittivity's_principal_values": {"r²SCAN+rVV10": [17.5, 21.5, 23.3], "r²SCAN": [18.2, 22.0, 23.9], "PBEsol": [18.4, 22.2, 24.3], "LDA": [17.2, 20.8, 22.9], "HSE06": [17.9, 21.0, 22.8]}, "mean_optical_permittivity": {"r²SCAN+rVV10": 4.88, "r²SCAN": 4.83, "PBEsol": 5.29, "LDA": 5.29, "HSE06": 4.48}, "Hill_bulk_and_shear_moduli_GPa": {"r²SCAN+rVV10": [158, 84]}, "gap_eV": {"r²SCAN+rVV10": 3.17, "r²SCAN": 3.15, "PBEsol": 2.78, "LDA": 2.8, "HSE06": 4.49}, "lattice_constants_A": {"r²SCAN+rVV10": [5.3, 5.175, 5.249], "r²SCAN": [5.345, 5.2, 5.246], "PBEsol": [5.308, 5.175, 5.229], "LDA": [5.248, 5.132, 5.198], "HSE06": [5.345, 5.195, 5.218]}, "what_explains_them_in_r²SCAN+rVV10": {"angles_deg": [90.0, 90.0, 98.6], "volume_per_cation_site_A3": 35.6, "density_g_per_cm3": 5.801, "by_element": {"La": {"coordination": 6.7, "bond_A": 2.375, "bader_charge_e": 2.15, "mean_born_charge_e": 4.33, "shift_against_O_pm_per_MV_per_cm": 0.65}, "Zr": {"coordination": 6.6, "bond_A": 2.142, "bader_charge_e": 2.68, "mean_born_charge_e": 5.29, "shift_against_O_pm_per_MV_per_cm": 0.62}, "Ti": {"coordination": 5.2, "bond_A": 1.963, "bader_charge_e": 2.31, "mean_born_charge_e": 4.77, "shift_against_O_pm_per_MV_per_cm": 0.54}, "O": {"coordination": 3.3, "bond_A": 2.141, "bader_charge_e": -1.34, "mean_born_charge_e": -2.65}}, "largest_shear_stress_that_the_held_shape_leaves_GPa": 1.8, "vacancies'_and_guest_anions'_sites": [{"what": "anion vacancy", "bonded_sites": ["Ti", "Zr", "Zr"], "nearest_dopant_A": 2.1}], "effective_polar_frequency_per_cm": 332, "ions'_part_of_the_permittivity_33": {"linear": 16.6, "between fields of ±1 MV/cm": 16.6}}}}, "changes": {"from": "ZrO2, stress-free", "the polar phase's mean static permittivity": {"r²SCAN+rVV10": 2.5, "r²SCAN": 2.6, "PBEsol": 2.5, "LDA": 2.6, "HSE06": 2.3, "methods_agree_on_the_sign": "yes"}, "the polar phase's e33, in C/m²": {"r²SCAN+rVV10": -0.2, "r²SCAN": -0.25, "PBEsol": -0.1, "LDA": -0.07, "HSE06": -0.11, "methods_agree_on_the_sign": "yes"}, "the polar phase's d33 with its plane clamped, in pm/V": {"r²SCAN+rVV10": -1.0, "r²SCAN": -1.15, "PBEsol": -0.63, "LDA": -0.52, "HSE06": -0.64, "methods_agree_on_the_sign": "yes"}, "the tetragonal phase's mean static permittivity": {"r²SCAN+rVV10": -8.0, "r²SCAN": -13.5, "PBEsol": -6.9, "LDA": -0.6, "HSE06": -10.8, "methods_agree_on_the_sign": "yes"}, "the monoclinic phase's mean static permittivity": {"r²SCAN+rVV10": 1.0, "r²SCAN": 1.2, "PBEsol": 1.1, "LDA": 0.8, "HSE06": 1.4, "methods_agree_on_the_sign": "yes"}}, "r²SCAN+rVV10_structure_of_the_polar_phase": {"cell_A": [[10.581, 0.0, 0.0], [0.0, 10.165, 0.0], [0.0, 0.0, 10.238]], "fractional_positions": {"La": "0.9908 0.9996 0.9926; 0.5003 0.5078 0.5042", "Zr": "0.9888 0.9945 0.4983; 0.0127 0.7516 0.7468; 0.0139 0.7573 0.2461; 0.9802 0.4889 0.9978; 0.9817 0.4874 0.5018; 0.0129 0.2596 0.7469; 0.0174 0.2617 0.2546; 0.7600 0.9877 0.7405; 0.7641 0.9961 0.2482; 0.7374 0.7575 0.0009; 0.7555 0.7594 0.4868; 0.7640 0.4870 0.2518; 0.7290 0.2617 0.9998; 0.7365 0.2540 0.5024; 0.4827 0.9961 0.0027; 0.4841 0.9865 0.4988; 0.5079 0.7634 0.7676; 0.5143 0.7626 0.2437; 0.4837 0.4889 0.0015; 0.5154 0.2549 0.7542; 0.5129 0.2564 0.2534; 0.2631 0.9894 0.7501; 0.2641 0.9905 0.2515; 0.2313 0.7513 0.9982; 0.2288 0.7564 0.4972; 0.2637 0.4857 0.7513; 0.2652 0.4913 0.2513; 0.2331 0.2627 0.0056; 0.2390 0.2579 0.5022", "Ti": "0.7657 0.4940 0.7518", "O": "0.8556 0.8457 0.8602; 0.8898 0.8549 0.6170; 0.8709 0.8611 0.3689; 0.8726 0.8451 0.1265; 0.9244 0.5827 0.8134; 0.7940 0.5852 0.5800; 0.9184 0.6000 0.3338; 0.8126 0.5885 0.0738; 0.8567 0.3581 0.8714; 0.8860 0.3546 0.6223; 0.8659 0.3566 0.3758; 0.8824 0.3593 0.1266; 0.9192 0.0923 0.7906; 0.8098 0.0777 0.5571; 0.9338 0.0934 0.3195; 0.8052 0.1010 0.0806; 0.6138 0.8897 0.8756; 0.6332 0.8478 0.6216; 0.6194 0.8886 0.3753; 0.6328 0.8951 0.1232; 0.6780 0.6374 0.8126; 0.6661 0.6451 0.3412; 0.5662 0.6618 0.0644; 0.6088 0.3876 0.8793; 0.6478 0.3797 0.6404; 0.6239 0.3805 0.3737; 0.6293 0.3958 0.1277; 0.6768 0.1474 0.8303; 0.5720 0.1427 0.5827; 0.6766 0.1527 0.3263; 0.5594 0.1620 0.0748; 0.3655 0.8530 0.8779; 0.3896 0.8502 0.6271; 0.3644 0.8527 0.3759; 0.3860 0.8590 0.1245; 0.4344 0.5868 0.8122; 0.3086 0.5969 0.5772; 0.4251 0.5981 0.3019; 0.3146 0.5870 0.0631; 0.3631 0.3560 0.8777; 0.3813 0.3450 0.6302; 0.3661 0.3562 0.3743; 0.3814 0.3554 0.1267; 0.4269 0.0879 0.8239; 0.3164 0.0846 0.5705; 0.4324 0.0871 0.3252; 0.3132 0.0900 0.0735; 0.1244 0.8770 0.8618; 0.1355 0.8908 0.6196; 0.1136 0.8935 0.3718; 0.1431 0.8800 0.1299; 0.1752 0.6451 0.8233; 0.0574 0.6571 0.5690; 0.1744 0.6551 0.3221; 0.0586 0.6594 0.0660; 0.1117 0.3868 0.8769; 0.1339 0.3922 0.6264; 0.1152 0.3952 0.3797; 0.1321 0.4067 0.1267; 0.1716 0.1468 0.8314; 0.0683 0.1604 0.5701; 0.1845 0.1585 0.3252; 0.0731 0.1793 0.0844"}}, "notes_on_the_results": {"doubts": ["In r²SCAN and HSE06 the tetragonal cell has distorted with the cell's own period, and only 79% of the Hf and Zr that could have eight bonds keep them. That can halve its permittivity."]}, "run_times": ["one phase's search with PET-MAD, and its r²SCAN+rVV10 relaxations in our DFT code, 6 runs (95 atoms): 500 to 3,385 s each on 8 vCPUs (AMD EPYC, Intel Xeon).", "r²SCAN+rVV10 relaxations and responses to fields and strains, for 3 phases, in our DFT code (95 atoms): 2,126 s on 16 vCPUs (AMD EPYC).", "the phases relaxed again in r²SCAN, in our DFT code, with steps from PET-MAD (95 atoms): 265 s on 8 vCPUs (AMD EPYC).", "r²SCAN relaxations and responses to fields and strains, for 3 phases, in our DFT code (95 atoms): 1,980 s on 16 vCPUs (Intel Xeon).", "the phases relaxed again in PBEsol, in our DFT code, with steps from PET-MAD (95 atoms): 359 s on 8 vCPUs (Intel Xeon).", "PBEsol relaxations and responses to fields and strains, for 3 phases, in our DFT code (95 atoms): 1,773 s on 16 vCPUs (Intel Xeon).", "the phases relaxed again in LDA, in our DFT code, with steps from PET-MAD (95 atoms): 120 s on 8 vCPUs (AMD EPYC).", "LDA relaxations and responses to fields and strains, for 3 phases, in our DFT code (95 atoms): 792 s on 16 vCPUs (AMD EPYC).", "HSE06 relaxations and responses to fields and strains, for 3 phases, in our DFT code (95 atoms): 18,897 s on 16 vCPUs (Intel Xeon)."]}